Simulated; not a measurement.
{"formula": "MnP4", "space_group": "Cc", "property": "spontaneous polarisation and its reversal", "method": {"name": "r²SCAN, with a search for a non-polar structure from which the Berry phase could be followed, at 0 K", "program": "The DFT code, with our own scripts for that search", "known_error": "In our tests on eight crystals a second program repeated the reference's energy within about 4 meV per atom, but those references all had sound paths to their crystals, and lay less than 200 meV per atom above them."}, "notes": ["The reference was relaxed with its symmetry held, and is given with its own axes, origin and order of sites."], "caution": "Some of these results are doubtful; see the notes after them.", "values": {"spontaneous_polarisation_μC_per_cm2": null, "switching_barrier_upper_bound_meV_per_atom": null, "polar_well_depth_upper_bound_meV_per_atom": null, "ideal_switching_field_upper_bound_MV_per_cm": null, "reference_energy_above_the_crystal_meV_per_atom": 66.5, "reference_structure": {"space_group": "C2/c", "cell": {"a": 5.108, "b": 10.529, "c": 10.951, "beta": 93.69}, "sites": [["Mn", "4c", 0.25, 0.25, 0], ["Mn", "4e", 0, 0.6017, 0.25], ["P", "8f", 0.0463, 0.4074, 0.5446], ["P", "8f", 0.0582, 0.1005, 0.5248], ["P", "8f", 0.1943, 0.2563, 0.2115], ["P", "8f", 0.1991, 0.0512, 0.7173]]}}, "structure": {"cell": {"a": 5.096, "b": 10.503, "c": 10.859, "beta": 93.82}, "sites": [["Mn", "4a", 0, 0.1, 0], ["Mn", "4a", 0.2184, 0.2278, 0.2217], ["P", "4a", 0.0186, 0.1156, 0.7875], ["P", "4a", 0.0303, 0.4183, 0.7624], ["P", "4a", 0.1873, 0.4498, 0.9573], ["P", "4a", 0.1951, 0.2467, 0.4405], ["P", "4a", 0.2885, 0.0555, 0.5215], ["P", "4a", 0.3033, 0.2533, 0.021], ["P", "4a", 0.4135, 0.1199, 0.7113], ["P", "4a", 0.425, 0.4276, 0.6966]], "relaxed_in": "r²SCAN", "starting_structure": "a calculated one from the Materials Project"}, "ground_state": {"method": "r²SCAN", "program": "dft", "energy_above_hull_meV_per_atom": 0, "magnetic_order": "none"}, "notes_on_the_results": {"notes": ["No polarisation or barrier is given. The reference is a non-polar structure halfway to the reversed crystal, but it has no gap, or one under 0.15 eV, in r²SCAN (whose gaps are usually too narrow). Each atom is taken straight to a nearby place of its kind in the reversed copy, so routes on which a group turns far, and most on which layers slide, aren't tried.", "With no path to it, a reference this high says little of how firmly the crystal is polar, and no depth is given for the polar well.", "The remaining notes are on the crystal's structure and ground state.", "At its size, the gap in r²SCAN is typically 20 to 40% too narrow, by our tests, and can be under half the real one."]}, "run_times": {"this_property": ["r²SCAN relaxation, 2 runs (20 atoms): 12 s (75 k-points, 5 steps) and 15 s (144 k-points, 4 steps) on 16 vCPUs (AMD EPYC).", "r²SCAN single point (20 atoms, 320 k-points): 15 s on 16 vCPUs (AMD EPYC).", "Together these used 11 vCPU-minutes."]}}